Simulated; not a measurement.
{"formula": "Ti5GeSb3", "space_group": "P6_3/mcm", "property": "Mössbauer parameters", "of": {"nucleus": "121Sb"}, "method": {"name": "r²SCAN", "program": "dft", "known_error": "In our tests its isomer shifts missed 16 measured ones by 0.5 mm/s on average, and its quadrupole couplings missed 83 measured ones of various elements, three of them Sb's, by 10% in the median."}, "notes": ["The parameters are for atoms at rest. Velocities are for the γ ray of 37.13 keV. The coupling is eQVzz, for the ground level's tabulated quadrupole moment Q of −543 mb (Stone, IAEA, INDC(NDS)-0833, 2021).", "The isomer shift is against InSb, from the density at the nucleus by a straight line that is fitted to the measured shifts of 16 sites. In our tests that line put InSb itself at +0.47 mm/s, and not at zero. How well it ranks similar crystals hasn't been tested.", "Spin–orbit coupling is left out, which can move the gradients at and beside Sb. In our tests it moved some heavy elements' by next to nothing, and Bi's in Bi₂Se₃ by over half.", "Where the asymmetry is near 1, the signs and Vzz's axis say little."], "structure": {"cell": {"a": 8.216, "c": 5.517}, "sites": [["Ti", "4d", "1/3", "2/3", 0], ["Ti", "6g", 0.2655, 0, 0.25], ["Ge", "2b", 0, 0, 0], ["Sb", "6g", 0.6062, 0, 0.25]], "relaxed_in": "r²SCAN", "starting_structure": "a guess, made by putting other elements into another crystal's structure, and relaxing or resizing it with learned potentials"}, "values": {"sites": {"Sb": {"isomer_shift_mm_per_s": 1.81, "quadrupole_coupling_mm_per_s": 3.69, "Vzz_1e21_V_per_m2": -8.41, "asymmetry": 0.96, "Vzz_axis": "at right angles to c"}}}, "ground_state": {"method": "r²SCAN", "program": "dft", "energy_above_hull_meV_per_atom": 0, "magnetic_order": "none"}, "notes_on_the_results": {"notes": ["By Löwdin's projections, Sb's valence shell holds 1.54 s and 3.74 p electrons, of which the p orbital along the axis of Vzz holds 1.32 electrons, and the two across it 1.21 each on average. These counts move charge from anions to cations, so they compare only between sites with like neighbours, and to about 0.03 electron. In our tests an imbalance of under 0.2 electron followed the gradient poorly. In a few test crystals an s electron was worth about −19 mm/s of shift, and a p electron +1."]}, "run_times": {"this_property": ["r²SCAN single point with electric field gradients (18 atoms, 768 k-points): 24 s on 16 vCPUs (Intel Xeon).", "r²SCAN single point with electric field gradients (18 atoms, 324 k-points): 40 s on 4 vCPUs (Intel Xeon).", "r²SCAN single point (18 atoms, 324 k-points): 61 s on 4 vCPUs (Intel Xeon).", "Together these used 13 vCPU-minutes."]}}